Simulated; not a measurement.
{"formula": "TiAu", "space_group": "P4/nmm", "property": "electron–phonon coupling and superconductivity", "method": {"name": "Harmonic phonons and their coupling to the electrons by linear response in r²SCAN, without spin–orbit coupling, and then the isotropic Eliashberg equations, with an assumed μ* of 0.13, the conventional value (arXiv:cond-mat/9604124), which we take at the phonons' root mean square energy", "program": "dft", "known_error": "In our tests on 39 superconductors it gave 0.3 to 5.5 times the measured transition temperature, and typically 1.3 times, on 20 its λ was typically 1.5 times the value inferred from experiment, and a few metals that hardly superconduct, or don't, got transitions of up to 12 K."}, "notes": ["The mesh of phonons stands for a supercell 12 Å wide. The electrons' smearing of 0.4 eV, with which the phonons were calculated, can hide a weak charge-density wave. For the sums over the Fermi surface, the phonons and their coupling were interpolated onto a much denser mesh.", "Spin–orbit coupling is left out, which may matter with Au.", "A transition temperature of zero means that none was found down to 0.1 K.", "The remaining notes are on the crystal's structure and ground state.", "A real form can lie above another if it is made at high pressure or temperature. DFT can also misrank two forms, as r²SCAN puts rutile above anatase, and hcp Co above bcc."], "caution": "Some of these results are doubtful; see the notes after them.", "structure": {"origin_choice": 2, "cell": {"a": 3.326, "c": 6.085}, "sites": [["Ti", "2c", 0.25, 0.25, 0.136], ["Au", "2c", 0.25, 0.25, 0.6395]], "relaxed_in": "r²SCAN", "starting_structure": "a calculated one from the Materials Project"}, "values": {"electron_phonon_coupling_lambda": 0.24, "lambda_by_the_element_that_moves": {"Ti": 0.12, "Au": 0.12}, "three_lowest_branches_share_of_lambda_percent": 36, "most_strongly_coupled_share_of_the_zone_that_gives_half_of_lambda_percent": 40, "superconducting_temperature_K": 0.0, "superconducting_temperature_at_other_mu_star_K": {"0.10": 0, "0.16": 0}, "superconducting_temperature_anisotropic_K": 0.0, "sommerfeld_coefficient_with_phonon_enhancement_mJ_per_K2_per_mol_of_formula_units": 2.9, "states_of_both_spins_at_fermi_level_per_eV_per_atom": 0.5, "plasma_energy_eV": 4.1, "root_mean_square_fermi_speed_1e6_m_per_s": 0.46, "coupling_weighted_logarithmic_mean_phonon_energy_meV": 16, "coupling_weighted_root_mean_square_phonon_energy_meV": 22, "lambda_times_mean_square_phonon_energy_meV2": 120, "phonon_energy_below_which_half_of_lambda_lies_meV": 15, "highest_phonon_energy_meV": 36}, "ground_state": {"method": "r²SCAN", "program": "dft", "energy_above_hull_meV_per_atom": 6, "magnetic_order": "none"}, "notes_on_the_results": {"notes": ["With an eighth of the points on the mesh for the Fermi surface, λ comes out within 1%. The full mesh's density of states is within 3% of the converged one. The phonons' own mesh wasn't refined. At q = (0, 0, 0.5), q = (0.5, 0, 0), q = (0.5, 0, 0.5) and q = (0.5, 0.5, 0) in the reciprocal axes of the cell that is given, where a distortion would double the primitive cell, the phonons are merely interpolated, so an instability there could be missed.", "The remaining notes are on the crystal's structure and ground state.", "The crystal lies 6 meV per atom above another structure of this formula, one from the Materials Project in space group Pmma."]}, "run_times": {"this_property": ["r²SCAN single point (4 atoms, 128 k-points): 4 s on 4 vCPUs (AMD EPYC).", "r²SCAN relaxation, 2 runs (4 atoms, 5 steps): 16 s (512 k-points) and 33 s (3,150 k-points) on 4 vCPUs (Intel Xeon).", "r²SCAN DFPT electron–phonon coupling with its ground state, Boltzmann resistivity and Eliashberg equations (4 atoms, 486 k-points, 18-point q-mesh, 18,000-point fine k- and q-mesh): 44 min on 16 vCPUs (Intel Xeon).", "Together these used 12 vCPU-hours."]}}